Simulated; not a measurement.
{"formula": "YScI6", "space_group": "C2", "property": "relaxed structure and formation energy", "method": {"name": "r²SCAN+rVV10", "program": "our DFT code", "known_error": "On layered crystals in our tests, it missed measured formation enthalpies by 0.08 eV per atom and volumes by 1.9% on average. Its competing phases and elements may have used any of our builds. Put on one zero, their energies agreed within 0.13 meV per atom in nine of ten, but about one magnetic run in fifty ended in another state."}, "notes": ["A learned potential took the relaxation's first steps, and DFT finished it. No distortion of lower symmetry was looked for, except any that an order of spins or orbitals brings, so the crystal may be unstable against one.", "The values with spin–orbit coupling rest on a further run, with no atom moved. All the others leave it out. In our tests on six compounds, our DFT code and VASP differed by 0.01 eV per atom on average in the coupling's effect on the formation energy.", "The hull is built from a list of measured and predicted phases of these elements, in the same method. Most of those were relaxed by a learned potential and then loosely by DFT, which in a few left the potential's cell as it was.", "In our tests the cohesive energies of 22 transition metals missed by 0.4 eV per atom on average, and a compound carries its elements' errors in proportion.", "A label such as I1 counts that element's sites, in the structure's order.", "Through its 6 I, Y shares edges with 3 Sc. Through its 6 I, Sc shares edges with 3 Y.", "Our list of phases has no other structure of this formula, so none was compared.", "The gap of a halide in r²SCAN+rVV10 is typically 25 to 35% too narrow, by our tests.", "With spin–orbit coupling a gap in r²SCAN+rVV10 is usually too narrow, so it needn't be nearer the real one than the gap without."], "structure": {"cell": {"a": 7.346, "b": 12.72, "c": 7.336, "beta": 109.39}, "sites": [["Y", "2a", 0, 0, 0], ["Sc", "2a", 0, 0.333, 0], ["I", "4c", 0.2369, 0.1729, 0.2494], ["I", "4c", 0.2378, 0.3343, 0.7556], ["I", "4c", 0.2433, 0.4912, 0.2467]], "relaxed_in": "r²SCAN+rVV10", "before_relaxation": {"source": "a guess, made by putting other elements into another crystal's structure, and relaxing or resizing it with learned potentials", "space_group": "C2", "cell": {"a": 7.418, "b": 12.833, "c": 7.663, "beta": 108.76}, "sites": [["Y", "2a", 0, 0, 0], ["Sc", "2a", 0, 0.3339, 0], ["I", "4c", 0.23, 0.1732, 0.2358], ["I", "4c", 0.2368, 0.338, 0.7636], ["I", "4c", 0.2441, 0.489, 0.2379]]}}, "values": {"formation_energy_eV_per_atom": -1.523, "energy_above_hull_meV_per_atom": 7, "cohesive_energy_eV_per_atom": 3.68, "band_gap_eV": 2.43, "gap_is_direct": true, "least_direct_gap_eV": 2.43, "density_g_per_cm3": 4.6, "volume_Å3_per_atom": 40.41, "magnetic_order": "none", "formation_energy_with_spin_orbit_eV_per_atom": -1.505, "band_gap_with_spin_orbit_eV": 2.12, "least_direct_gap_with_spin_orbit_eV": 2.31, "dimensions_of_bonding": 2, "is_polar": true, "nearest_neighbours_Å": {"Sc–I": 2.89, "Y–I": 3.01}, "neighbours": {"Y": "6 I (2 at 3.01 and 4 at 3.02 Å) [YI₆ octahedron, angles 86 to 92°]", "Sc": "6 I (4 at 2.89 and 2 at 2.90 Å) [ScI₆ octahedron]", "I1": "1 Sc at 2.90 Å and 1 Y at 3.02 Å", "I2": "1 Sc at 2.89 Å and 1 Y at 3.01 Å", "I3": "1 Sc at 2.89 Å and 1 Y at 3.02 Å"}, "lowest_mixture_of_other_formulas": [{"formula": "ScI3", "space_group": "R-3", "share_of_atoms": 0.5, "formation_energy_eV_per_atom": -1.437, "structure_is_by_analogy": true}, {"formula": "YI3", "space_group": "R-3", "share_of_atoms": 0.5, "formation_energy_eV_per_atom": -1.624, "structure_is_from": "the Materials Project"}], "energy_above_that_mixture_meV_per_atom": 7}, "notes_on_the_results": {"notes": ["The strongest bonds, judged by their lengths, form layers, and the shortest contact between those is I–I at 4.19 Å.", "The formation energy is relative to hcp Y (ferromagnetic in r²SCAN+rVV10, unlike the real metal; the moments lower that metal by about 40 meV per Y atom), hcp Sc (ferromagnetic in r²SCAN+rVV10, unlike the real metal; the moments lower that metal by about 40 meV per Sc atom) and solid I₂.", "No moments survive from a start with parallel spins.", "The band gap is direct, at the zone-boundary point k = (0, 1, 0). Here k is in the reciprocal axes of the conventional cell."]}, "run_times": {"relaxation_and_ground_state": ["The learned potential PET-MAD, first guess at the structure, which DFT may not use (8 atoms): 13 s on 4 vCPUs (AMD EPYC).", "Our DFT code, r²SCAN+rVV10 single point, 2 runs (8 atoms, 3×3×3 k-mesh): 12 s and 27 s (spin-polarised) on 4 vCPUs (Intel Xeon).", "Our DFT code, r²SCAN+rVV10 relaxation (8 atoms, 3×3×3 k-mesh, 6 steps): 34 s on 4 vCPUs (Intel Xeon).", "Our DFT code, r²SCAN+rVV10 relaxation (8 atoms, 5×5×5 k-mesh, 2 steps): 13 s on 16 vCPUs (Intel Xeon).", "Our DFT code, r²SCAN+rVV10 single point with band energies (8 atoms, 3×3×3 k-mesh, bands at 84 k-points): 16 s on 16 vCPUs (Intel Xeon).", "Our DFT code, r²SCAN+rVV10 single point with band energies (8 atoms, 3×3×3 k-mesh, bands at 28 k-points): 28 s on 4 vCPUs (Intel Xeon).", "Our DFT code, r²SCAN+rVV10+SOC single point with band energies, 2 runs (8 atoms, 3×3×3 k-mesh): 9 s (with a search for the band edges over many further k-points) and 15 s (bands at 10 k-points) on 16 vCPUs.", "Together these used 22 vCPU-minutes."]}}